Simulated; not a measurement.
{"formula": "Ba2IrAuZn6", "space_group": "Fm-3m", "property": "optical response and colour of a metal", "method": {"name": "r²SCAN", "program": "dft", "known_error": "In our tests on 21 metals, its reflectance near 633 nm missed the measured one by 4 percentage points in the median, but by 19 to 28 in copper, TiN and AuAl₂, and in an earlier test by 38 in VN."}, "notes": ["The spectrum is that of independent particles, without local fields or spin–orbit coupling. The free electrons' damping isn't calculated, but taken as 0.1 eV. The transitions between bands are smeared by 0.1 eV, and their lifetimes, which would smooth peaks and dips, are left out.", "A reflectance is a flat surface's at normal incidence, and the colour is that of its mirror reflection in daylight. They and ε are means over polarisations. The film is free-standing and has that mean ε, and the sunlight is AM1.5G. The sphere is far smaller than the wavelength, and a value for a range is a mean over photon energy.", "The lowest plasmon is taken as the first energy at which ε₁ rises through zero with an ε₂ under 2, or under 5 if that zero is sharp. The strongest peak of energy loss can lie far higher. Over 8 eV ε₁ often grazes zero, so the plasmon can be many eV wide, and another zero could have counted. Its energy hasn't been tested against measurement."], "structure": {"cell": {"a": 9.814}, "sites": [["Ba", "8c", 0.25, 0.25, 0.25], ["Ir", "4a", 0, 0, 0], ["Au", "4b", 0.5, 0.5, 0.5], ["Zn", "24e", 0.2459, 0, 0]], "relaxed_in": "r²SCAN", "starting_structure": "a calculated one from the Alexandria database"}, "values": {"unscreened_plasma_energy_of_free_electrons_eV": 2.28, "lowest_plasmon_eV": 10.7, "interband_onset_eV": null, "reflectance_percent": {"450 nm": 50, "550 nm": 44, "633 nm": 41, "650 nm": 41}, "permittivity_at_633_nm": {"ε1": 13, "ε2": 12}, "interband_ε2": {"0.5 eV": 12, "0.75 eV": 10, "1 eV": 19, "1.25 eV": 6.1, "1.5 eV": 5.9, "2 eV": 12, "3 eV": 20, "5 eV": 5.5}, "colour_CIELAB": {"L*": 72, "a*": 2, "b*": -7, "C*": 7}, "sunlight_absorbed_by_an_opaque_piece_percent": 58, "daylight_through_a_10_nm_film_percent": 28, "absorption_of_a_small_sphere_in_water_um2_per_um3": {"400 to 700 nm": 9.8, "700 to 1350 nm": 6.3}, "mean_interband_ε2_from_800_to_2500_nm": 10}, "ground_state": {"method": "r²SCAN", "program": "dft", "energy_above_hull_meV_per_atom": 57, "magnetic_order": "none"}, "notes_on_the_results": {"notes": ["The mean ε₁ first rises through zero at 0.66 eV, but with an ε₂ of 9.7 that is too damped to count as a plasmon. The lowest zero that is sharp, or has little loss, is the plasmon at 10.70 eV.", "Up to 8 eV, the mean ε₂ of the transitions between bands has local peaks of 20 at 1.0 eV and 24 at 2.8 eV. It is already over 1 at 0.3 eV, the lowest energy that is looked at, so no onset is given. A clear window, in which it stays under 1 just above the plasmon, is looked for only where the plasmon lies under 5 eV.", "Between 0.5 and 5 eV, a small sphere of it in water absorbs with its most prominent peak at 1.18 eV, where its cross-section for each volume is 12 μm² per μm³ and ε is 0.76 + 8.3i. By 5 eV that cross-section has risen further, to 92. The sphere's plasmon needs ε₁ near −3.5 and a small ε₂."]}, "run_times": {"this_property": ["r²SCAN single point with independent-particle optics (10 atoms, 7×7×7 k-mesh, 147 bands, k·p interpolation between the k-points): 56 s on 4 vCPUs (Intel Xeon)."]}}